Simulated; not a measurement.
{"formula": "K6HBr5", "space_group": "C2/m", "property": "Bader charges", "method": {"name": "r²SCAN+rVV10, with Bader's analysis of the density", "program": "our DFT code", "known_error": "In our tests on over 100 crystals, our DFT code's and VASP's mean charges of an element differed by 0.01 e in the median, and by about 0.3 e at most, in perchlorates, where our DFT code's match a calculation with all the electrons."}, "notes": ["A Bader charge is not an oxidation state: in a salt it's usually smaller, and in an alloy it also counts how the atoms share the space.", "Our own script averages the atoms' charges, and gives any maximum of the density on a bond between two like atoms of a non-metal or metalloid to those atoms.", "The remaining notes are on the crystal's structure and ground state.", "The gap in r²SCAN+rVV10 is typically 20 to 30% too narrow, by our tests."], "structure": {"cell": {"a": 7.888, "b": 13.649, "c": 7.876, "beta": 109.56}, "sites": [["K", "4i", 0.2343, 0, 0.7591], ["K", "8j", 0.2373, 0.1577, 0.2393], ["H", "2a", 0, 0, 0], ["Br", "2d", 0, 0.5, 0.5], ["Br", "4g", 0, 0.334, 0], ["Br", "4h", 0, 0.1715, 0.5]], "relaxed_in": "r²SCAN+rVV10", "starting_structure": "a calculated one from the Alexandria database"}, "values": {"mean_charges_e": {"K": 0.83, "H": -0.8, "Br": -0.84}, "mean_basin_volumes_Å3": {"K": 22.6, "H": 28.2, "Br": 47.1}}, "ground_state": {"method": "r²SCAN+rVV10", "program": "our DFT code", "energy_above_hull_meV_per_atom": 18, "magnetic_order": "none"}, "run_times": {"this_property": ["Our DFT code, r²SCAN+rVV10 single point with Bader charges (12 atoms, 96 k-points): 12 s on 16 vCPUs (Intel Xeon)."]}}